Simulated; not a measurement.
{"formula": "SnNb3(PO4)6", "space_group": "R3", "property": "piezoelectric response", "method": {"name": "PBEsol+U (U = 3.5 eV on Nb), from the Berry phases and stresses of strained cells, the Born charges and the vibrations at Γ, at 0 K", "program": "dft", "known_error": "In our tests of r²SCAN on three crystals like wurtzite, d₃₃ was 2 to 20% from the measured one, and a soft crystal's coefficients, or those whose electrons' and atoms' parts largely cancel, can be much further off; none of those tests was on a magnet or was in PBEsol+U."}, "notes": ["The values leave out spin–orbit coupling.", "The remaining notes are on the crystal's structure and ground state.", "r²SCAN can choose the wrong magnetic order, or give one to a crystal that really has none."], "caution": "The crystal's structure or ground state is in some doubt; see the notes after the results.", "values": {"largest_longitudinal_e_C_per_m2": null, "largest_longitudinal_d_pC_per_N": null, "largest_shear_d_pC_per_N": null, "size_of_hydrostatic_d_pC_per_N": null, "largest_longitudinal_g_mV_m_per_N": null, "largest_thickness_coupling_k2_percent": null, "largest_shear_thickness_coupling_k2_percent": null, "largest_clamped_film_e31f_C_per_m2": null, "largest_harvesting_figure_GPa": null, "e_C_per_m2": null, "d_pC_per_N": null}, "structure": {"cell": {"a": 8.706, "c": 22.192}, "sites": [["Sn", "3a", 0, 0, -0.0005], ["Nb", "3a", 0, 0, 0.216], ["Nb", "3a", 0, 0, 0.4991], ["Nb", "3a", 0, 0, 0.7143], ["P", "9b", 0.0049, 0.2839, 0.1056], ["P", "9b", 0.0022, 0.7153, 0.6076], ["O", "9b", 0.0101, 0.8211, 0.5512], ["O", "9b", 0.0092, 0.819, 0.2651], ["O", "9b", 0.0484, 0.2138, 0.7636], ["O", "9b", 0.0589, 0.2152, 0.0513], ["O", "9b", 0.1546, 0.4757, 0.1162], ["O", "9b", 0.158, 0.4789, 0.8291], ["O", "9b", 0.1637, 0.707, 0.3297], ["O", "9b", 0.1773, 0.7184, 0.6123]], "relaxed_in": "r²SCAN", "starting_structure": "a guess, made by putting other elements into another crystal's structure, and relaxing or resizing it with learned potentials"}, "ground_state": {"method": "r²SCAN", "program": "dft", "energy_above_hull_meV_per_atom": 0, "magnetic_order": "ferromagnetic"}, "notes_on_the_results": {"notes": ["No reliable coefficients were found. In r²SCAN the gap is under 0.3 eV, so the crystal was relaxed again in PBEsol+U, with a U of 3.5 eV on Nb. These results are for that crystal, and the structure that is given is the one from which it began. The new cell is 0.7% larger, and its gap on the k-mesh is 1.29 eV. A vibration at Γ is imaginary, at 99i cm⁻¹, so in PBEsol+U the crystal would distort, unless zero-point motion or heat holds it. The response to a strain is given only at a minimum. That vibration's kinetic energy is 88% O.", "The remaining notes are on the crystal's structure and ground state.", "Without a U, the gap in r²SCAN of a compound with moments on an open d shell can be several times too narrow."]}, "run_times": {"this_property": ["PBEsol+U single point, 2 runs (34 atoms, 25 k-points, spin-polarised): 39 to 54 s each on 4 vCPUs (Intel Xeon).", "PBEsol+U single point (34 atoms, 98 k-points, spin-polarised): 34 s on 16 vCPUs (Intel Xeon).", "PBEsol+U search for the lowest filling of the orbitals (34 atoms, 9 k-points, spin-polarised, light settings): 4.5 min on 4 vCPUs (Intel Xeon).", "PBEsol+U relaxation (34 atoms, 50 k-points, spin-polarised, 11 steps): 85 s on 16 vCPUs (Intel Xeon).", "PBEsol+U single point with band energies, 3 runs (34 atoms, 98 k-points, spin-polarised): from 56 s (bands at 30 k-points) to 2.3 min (bands at 53 k-points) on 16 vCPUs (Intel Xeon), summing to 5.0 min.", "PBEsol+U DFPT Γ-point phonons, permittivity and Born charges with their ground state (34 atoms, 4×4×4 k-mesh, 4×4×4 k-mesh for the field's response in a reduced basis, spin-polarised): 89 min on 32 vCPUs (Intel Xeon).", "Together these used 50 vCPU-hours."]}}